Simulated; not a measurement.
{"subject": "Diffusion of Mg in place of Ni, with one Ni vacancy, along the (011) twin boundary of NiSi (MnP type)", "series": ["Vacancies, alone or with a guest, diffusing along the (011) twin boundary of NiSi (MnP type), in which the moving element changes", "Diffusion of Mg in place of Ni, with one Ni vacancy, along grain boundaries of NiSi (MnP type), in which the boundary changes"], "method": "Plane-wave PAW r²SCAN, at a cutoff of 480 eV, with no spin–orbit coupling, zero-point energy, tunnelling or entropy. The periodic cell has 160 sites and one defect, 8.3 Å from its images. Its size is fixed, as are the atoms at its second boundary, 14.4 Å away. The perfect crystal's cell has 96 sites, and meshes that are about as dense. A learned potential proposed the defect's forms and the hops between them, some of several atoms at once, within about 4.5 Å of the boundary. An optimiser of ours then relaxed on r²SCAN's forces the forms that might be lowest, and the forms and saddles of the lowest routes, aiming at 0.03 eV/Å, on 6 k-points and with a Gaussian smearing of 0.25 eV. Those runs had no spin. It passed by those of the host's hops that the potential, corrected by the case's DFT results, put about 0.3 eV or more under their route's top. Hops in which atoms pass from site to site in a ring round the cell, or that take an antisite about half its width from the rest of the defect, were left out. Each relaxed hop was traced from end to end, in steps that move no atom by more than about 1 Å, so a short one may have no points but its ends and its top. No frequencies were calculated. Each energy is a single point on 31 k-points, with a search for lower electronic states, extrapolated from a smearing of 0.15 eV. There the program solves a few k-points and interpolates to the rest, and the search's trials take a coarser mesh. The other methods are such single points on r²SCAN's deciding structures, on 31 k-points, scaled to their own volume of NiSi: PBEsol (360 eV, lengths × 0.9978) and RPBE (360 eV, lengths × 1.0162). Lengths, charges and moments are r²SCAN's. A route is a chain of hops that carries Mg on without end, at least partly along the named direction, and its migration barrier is its highest point over that defect's lowest form. A guest and its vacancy or extra atom travel together, within about half the cell's width, so routes on which they part are left out. Of the host's atoms only Ni was sent from site to site, so forms and routes with antisites weren't sought, though any that turned up count. They could raise or lower the barrier. Each migration barrier counts from the lowest state in its own cell, so where the boundary binds the mover it can have a higher one than the crystal and still carry more.", "known_errors": "In random cases without a gap, a second search, twice as hard and on another potential, changed the easiest direction's value by 0.03 eV on average (2% of the mean value), and by over 0.1 eV in 4 of 32, and the other direction's by 0.02 eV on average (1% of the mean value), and by over 0.1 eV in 3 of 32. In tests, mostly of metals' grain boundaries, a new search in a cell of about twice the area changed the easiest direction's value by 0.15 eV on average (8% of the mean value), and by over 0.1 eV in 7 of 12, and the other direction's by 0.13 eV on average (6% of the mean value), and by over 0.1 eV in 3 of 11. One ordered boundary or interface at 0 K isn't a real one, which is more disordered and has many routes. ", "lab_check": "Too few measurements could be compared to pass or fail our migration barriers in conducting compounds. The mean error of r²SCAN was 1.56 eV for 3 loosely measured activation energies of guests in films of TiN (205% of their size, with all of ours too high). Such measurements disagree widely, and a film may have open gaps between its grains.", "clean_boundary": {"method": "r²SCAN", "crystal": "MnP type", "disorientation_deg": 62.13, "energy_J_m2": 0.279, "excess_volume_A": 0.04, "work_of_separation_J_m2": 3.16, "roomiest_hole_radius_A": 1.95, "roomiest_hole_radius_in_the_bulk_A": 1.93, "repeat_in_coincidence_cells": 1, "found_by": "A search of 854 trials on interatomic potentials, ranked by the learned PET-MAD, varied the grains' slide, the boundary's number of atoms and its repeat, at the crystal's composition. r²SCAN relaxed the lowest candidates, and this is the lowest of those that ended soundly, or the simplest that ties with it."}, "doubts": ["Some of these results are doubtful; see the notes after them."], "in_the_perfect_crystal": [{"defect": "Mg in place of Ni, with one Ni vacancy", "searched": {"PET-MAD": {"starts": 44, "forms": 34, "paths": 114}, "r²SCAN": {"forms": 13, "paths": 9, "further_tops_looked_at": 10}}, "forms": [{"form": "A", "Mg": {"neighbours_A": {"Si": [2.46, 2.51, 2.56, 2.57, 2.59, 2.64], "Ni": [2.58, 2.64, 2.67, 2.72]}, "next_atom_beyond_those_A": 3.18, "Voronoi_volume_A3": 13.7, "from_the_nearest_Ni_site_A": 0.1, "Bader_charge_e": 1.59}, "emptiest_Ni_site_before_it_was_emptied": {"neighbours_A": {"Si": [2.26, 2.31, 2.31, 2.36, 2.39, 2.39], "Ni": [2.64, 2.64, 2.69, 2.69]}, "next_atom_beyond_those_A": 3.34, "Voronoi_volume_A3": 11.5}, "nearest_atom_to_that_site_now_A": 1.97, "Mg_to_that_A": 3.87, "over_the_lowest_form_eV": {"r²SCAN": 0.0}}, {"form": "B", "Mg": {"neighbours_A": {"Si": [2.47, 2.49, 2.56, 2.6, 2.64, 2.67], "Ni": [2.6, 2.62, 2.64, 2.8, 3.05]}, "next_atom_beyond_those_A": 3.46, "Voronoi_volume_A3": 13.9, "from_the_nearest_Ni_site_A": 0.18, "Bader_charge_e": 1.59}, "emptiest_Ni_site_before_it_was_emptied": {"neighbours_A": {"Si": [2.26, 2.31, 2.31, 2.36, 2.39, 2.39], "Ni": [2.64, 2.64, 2.69, 2.69]}, "next_atom_beyond_those_A": 3.34, "Voronoi_volume_A3": 11.5}, "nearest_atom_to_that_site_now_A": 1.73, "Mg_to_that_A": 4.13, "over_the_lowest_form_eV": {"r²SCAN": 0.02}}, {"form": "C", "Mg": {"neighbours_A": {"Ni": [2.42, 2.44, 2.48]}, "next_atom_beyond_those_A": 2.81, "Voronoi_volume_A3": 16.2, "from_the_nearest_Ni_site_A": 1.59, "Bader_charge_e": 1.58}, "antisites": ["Mg on Si, 2.3 Å from the empty site", "Si on Ni, 4.2 Å from the empty site"], "element_of_the_empty_site": "Ni", "emptiest_Ni_site_before_it_was_emptied": {"neighbours_A": {"Si": [2.26, 2.31, 2.31, 2.36, 2.39, 2.39], "Ni": [2.64, 2.64, 2.69, 2.69]}, "next_atom_beyond_those_A": 3.34, "Voronoi_volume_A3": 11.5}, "nearest_atom_to_that_site_now_A": 0.05, "Mg_to_that_A": 2.85, "host_atoms_well_off_their_sites": 1, "over_the_lowest_form_eV": {"r²SCAN": 0.09}}, {"form": "D", "Mg": {"neighbours_A": {"Si": [2.45, 2.52, 2.52, 2.57, 2.57, 2.61], "Ni": [2.59, 2.61, 2.61, 2.75]}, "next_atom_beyond_those_A": 3.28, "Voronoi_volume_A3": 13.4, "from_the_nearest_Ni_site_A": 0.19, "Bader_charge_e": 1.59}, "emptiest_Ni_site_before_it_was_emptied": {"neighbours_A": {"Si": [2.26, 2.31, 2.31, 2.36, 2.39, 2.39], "Ni": [2.64, 2.64, 2.69, 2.69]}, "next_atom_beyond_those_A": 3.34, "Voronoi_volume_A3": 11.5}, "nearest_atom_to_that_site_now_A": 2.1, "Mg_to_that_A": 5.57, "over_the_lowest_form_eV": {"r²SCAN": 0.3}}, {"form": "E", "Mg": {"neighbours_A": {"Si": [2.45, 2.52, 2.53, 2.56, 2.57, 2.61], "Ni": [2.58, 2.6, 2.61, 2.75]}, "next_atom_beyond_those_A": 3.28, "Voronoi_volume_A3": 13.4, "from_the_nearest_Ni_site_A": 0.18, "Bader_charge_e": 1.59}, "emptiest_Ni_site_before_it_was_emptied": {"neighbours_A": {"Si": [2.26, 2.31, 2.31, 2.36, 2.39, 2.39], "Ni": [2.64, 2.64, 2.69, 2.69]}, "next_atom_beyond_those_A": 3.34, "Voronoi_volume_A3": 11.5}, "nearest_atom_to_that_site_now_A": 2.07, "Mg_to_that_A": 6.04, "over_the_lowest_form_eV": {"r²SCAN": 0.32}}, {"form": "F", "Mg": {"neighbours_A": {"Ni": [2.45, 2.46, 2.82, 2.88, 2.93], "Si": [2.59, 2.64, 2.7, 2.71, 2.91, 2.98]}, "next_atom_beyond_those_A": 3.23, "Voronoi_volume_A3": 15.3, "from_the_nearest_Ni_site_A": 1.45, "Bader_charge_e": 1.62}, "antisites": ["Si on Ni, 3.3 Å from the empty site"], "atoms_between_sites": ["Mg", "Ni"], "element_of_the_empty_site": "Ni", "emptiest_Ni_site_before_it_was_emptied": {"neighbours_A": {"Si": [2.26, 2.31, 2.31, 2.36, 2.39, 2.39], "Ni": [2.64, 2.64, 2.69, 2.69]}, "next_atom_beyond_those_A": 3.34, "Voronoi_volume_A3": 11.5}, "nearest_atom_to_that_site_now_A": 2.13, "Mg_to_that_A": 4.14, "host_atoms_well_off_their_sites": 2, "over_the_lowest_form_eV": {"r²SCAN": 1.42}}], "main_hops": [{"hop": 1, "between_forms": ["B", "F"], "atoms_that_move_A": [["Ni", 2.02], ["Si", 1.82], ["Mg", 1.61]], "Mg_at_the_top": {"neighbours_A": {"Si": [2.52, 2.52, 2.58, 2.72, 2.75, 2.86], "Ni": [2.55, 2.66, 2.69, 2.91, 3.14]}, "next_atom_beyond_those_A": 3.49, "Voronoi_volume_A3": 15.2, "Bader_charge_e": 1.6}, "top_over_its_two_ends_eV": {"r²SCAN": [2.19, 0.8]}, "top_over_the_lowest_form_eV": {"r²SCAN": 2.22}}, {"hop": 2, "between_forms": ["one that isn't listed", "B"], "atoms_that_move_A": [["Ni", 2.84]], "Ni_at_the_top": {"neighbours_A": {"Si": [2.11, 2.17, 2.21]}, "next_atom_beyond_those_A": 2.5, "Voronoi_volume_A3": 13.4, "Bader_charge_e": -0.56}, "top_over_the_lowest_form_eV": {"r²SCAN": 2.31}}, {"hop": 3, "between_forms": ["E", "one that isn't listed"], "atoms_that_move_A": [["Ni", 2.69]], "Ni_at_the_top": {"neighbours_A": {"Si": [2.18, 2.22, 2.32, 2.34, 2.39], "Ni": [2.67]}, "next_atom_beyond_those_A": 3.07, "Voronoi_volume_A3": 13.7, "Bader_charge_e": -0.58}, "top_over_the_lowest_form_eV": {"r²SCAN": 2.31}}, {"hop": 4, "between_forms": ["D", "one that isn't listed"], "atoms_that_move_A": [["Ni", 2.73]], "Ni_at_the_top": {"neighbours_A": {"Si": [2.14, 2.22, 2.28]}, "next_atom_beyond_those_A": 2.51, "Voronoi_volume_A3": 13.8, "Bader_charge_e": -0.39}, "top_over_the_lowest_form_eV": {"r²SCAN": 2.37}}, {"hop": 5, "between_forms": ["D", "E"], "atoms_that_move_A": [["Ni", 2.75]], "Ni_at_the_top": {"neighbours_A": {"Si": [2.14, 2.22, 2.25]}, "next_atom_beyond_those_A": 2.5, "Voronoi_volume_A3": 13.7, "Bader_charge_e": -0.42}, "top_over_its_two_ends_eV": {"r²SCAN": [2.09, 2.07]}, "top_over_the_lowest_form_eV": {"r²SCAN": 2.39}}], "lowest_route_in_any_direction": {"hops_in_a_repeat": 13, "repeat_A": 6.69, "highest_hop": 5, "migration_barrier_eV": {"r²SCAN": 2.39, "PBEsol": 2.28, "RPBE": 2.08}}}], "at_the_boundary": [{"defect": "Mg in place of Ni, with one Ni vacancy", "searched": {"PET-MAD": {"starts": 83, "forms": 195, "paths": 605}, "r²SCAN": {"forms": 48, "paths": 33, "further_tops_looked_at": 27}}, "forms": [{"form": "A", "Mg": {"height_A": 0.0, "neighbours_A": {"Si": [2.51, 2.51, 2.56, 2.56, 2.69, 2.7], "Ni": [2.59, 2.62, 2.62, 2.89, 2.89]}, "next_atom_beyond_those_A": 3.37, "Voronoi_volume_A3": 14.0, "from_the_nearest_Ni_site_A": 0.01, "Bader_charge_e": 1.6}, "emptiest_Ni_site_before_it_was_emptied": {"height_A": 0.0, "neighbours_A": {"Si": [2.24, 2.24, 2.31, 2.31, 2.36, 2.36], "Ni": [2.6, 2.64, 2.64]}, "next_atom_beyond_those_A": 3.07, "Voronoi_volume_A3": 11.2}, "nearest_atom_to_that_site_now_A": 2.07, "Mg_to_that_A": 3.9, "over_the_lowest_form_eV": {"r²SCAN": 0.0}}, {"form": "B", "Mg": {"height_A": 1.28, "neighbours_A": {"Ni": [2.49, 2.57, 2.7, 2.87, 2.97], "Si": [2.67, 2.74, 2.77, 2.83, 2.86, 2.95, 3.06, 3.07]}, "next_atom_beyond_those_A": 3.53, "Voronoi_volume_A3": 15.6, "from_the_nearest_Ni_site_A": 1.5, "Bader_charge_e": 1.62}, "antisites": ["Si on Ni, 4.1 Å from the empty site"], "atoms_between_sites": ["Mg"], "element_of_the_empty_site": "Ni", "emptiest_Ni_site_before_it_was_emptied": {"height_A": 2.69, "neighbours_A": {"Si": [2.22, 2.3, 2.33, 2.36, 2.38, 2.38], "Ni": [2.62, 2.66, 2.73]}, "next_atom_beyond_those_A": 2.91, "Voronoi_volume_A3": 11.6}, "nearest_atom_to_that_site_now_A": 0.28, "Mg_to_that_A": 2.87, "host_atoms_well_off_their_sites": 1, "over_the_lowest_form_eV": {"r²SCAN": 0.06}}, {"form": "C", "Mg": {"height_A": 0.05, "neighbours_A": {"Si": [2.51, 2.51, 2.53, 2.56, 2.7, 2.72], "Ni": [2.54, 2.62, 2.63, 2.81, 2.92]}, "next_atom_beyond_those_A": 3.41, "Voronoi_volume_A3": 13.9, "from_the_nearest_Ni_site_A": 0.12, "Bader_charge_e": 1.6}, "emptiest_Ni_site_before_it_was_emptied": {"height_A": 2.69, "neighbours_A": {"Si": [2.22, 2.3, 2.33, 2.36, 2.38, 2.38], "Ni": [2.62, 2.66, 2.73]}, "next_atom_beyond_those_A": 2.91, "Voronoi_volume_A3": 11.6}, "nearest_atom_to_that_site_now_A": 2.0, "Mg_to_that_A": 4.25, "over_the_lowest_form_eV": {"r²SCAN": 0.17}}, {"form": "D", "Mg": {"height_A": 2.61, "neighbours_A": {"Ni": [2.35, 2.35]}, "next_atom_beyond_those_A": 2.62, "Voronoi_volume_A3": 15.0, "from_the_nearest_Ni_site_A": 1.45, "Bader_charge_e": 1.6}, "antisites": ["Si on Ni, 3.5 Å from the empty site"], "atoms_between_sites": ["Mg"], "element_of_the_empty_site": "Ni", "emptiest_Ni_site_before_it_was_emptied": {"height_A": 0.0, "neighbours_A": {"Si": [2.32, 2.32, 2.34, 2.34, 2.52, 2.52], "Ni": [2.6, 2.64, 2.64, 2.91, 2.91]}, "next_atom_beyond_those_A": 3.45, "Voronoi_volume_A3": 12.0}, "nearest_atom_to_that_site_now_A": 0.35, "Mg_to_that_A": 2.9, "host_atoms_well_off_their_sites": 1, "over_the_lowest_form_eV": {"r²SCAN": 0.88}}, {"form": "E", "Mg": {"height_A": 1.87, "neighbours_A": {"Ni": [2.52, 2.57, 2.66, 2.86, 3.04], "Si": [2.61, 2.66, 2.67, 2.71, 2.81, 2.93, 2.97]}, "next_atom_beyond_those_A": 3.34, "Voronoi_volume_A3": 15.3, "from_the_nearest_Ni_site_A": 1.08, "Bader_charge_e": 1.62}, "emptiest_Ni_site_before_it_was_emptied": {"height_A": 0.0, "neighbours_A": {"Si": [2.32, 2.32, 2.34, 2.34, 2.52, 2.52], "Ni": [2.6, 2.64, 2.64, 2.91, 2.91]}, "next_atom_beyond_those_A": 3.45, "Voronoi_volume_A3": 12.0}, "nearest_atom_to_that_site_now_A": 2.08, "Mg_to_that_A": 3.51, "host_atoms_well_off_their_sites": 1, "over_the_lowest_form_eV": {"r²SCAN": 0.92}}, {"form": "F", "Mg": {"height_A": 2.62, "neighbours_A": {"Ni": [2.58, 2.59, 2.72, 3.1], "Si": [2.61, 2.72, 2.75, 2.8, 3.05, 3.21]}, "next_atom_beyond_those_A": 3.25, "Voronoi_volume_A3": 16.9, "from_the_nearest_Ni_site_A": 1.34, "Bader_charge_e": 1.6}, "emptiest_Ni_site_before_it_was_emptied": {"height_A": 0.0, "neighbours_A": {"Si": [2.32, 2.32, 2.34, 2.34, 2.52, 2.52], "Ni": [2.6, 2.64, 2.64, 2.91, 2.91]}, "next_atom_beyond_those_A": 3.45, "Voronoi_volume_A3": 12.0}, "nearest_atom_to_that_site_now_A": 0.79, "Mg_to_that_A": 3.36, "host_atoms_well_off_their_sites": 2, "over_the_lowest_form_eV": {"r²SCAN": 1.5}}, {"form": "G", "Mg": {"height_A": 1.57, "neighbours_A": {"Ni": [2.46, 2.51, 2.52, 2.6, 3.05], "Si": [2.73, 2.79, 2.81, 2.9, 2.91, 2.94, 3.02]}, "next_atom_beyond_those_A": 3.63, "Voronoi_volume_A3": 15.6, "from_the_nearest_Ni_site_A": 1.48, "Bader_charge_e": 1.6}, "antisites": ["Si on Ni, 3.9 Å from the empty site"], "atoms_between_sites": ["Mg", "Ni"], "element_of_the_empty_site": "Ni", "emptiest_Ni_site_before_it_was_emptied": {"height_A": 0.0, "neighbours_A": {"Si": [2.24, 2.24, 2.31, 2.31, 2.36, 2.36], "Ni": [2.6, 2.64, 2.64]}, "next_atom_beyond_those_A": 3.07, "Voronoi_volume_A3": 11.2}, "nearest_atom_to_that_site_now_A": 2.09, "Mg_to_that_A": 2.74, "host_atoms_well_off_their_sites": 2, "over_the_lowest_form_eV": {"r²SCAN": 1.75}}, {"form": "H", "Mg": {"height_A": 1.88, "neighbours_A": {"Ni": [2.49, 2.57, 2.69, 2.77, 2.86], "Si": [2.62, 2.63, 2.68, 2.73, 2.79, 2.95, 3.06]}, "next_atom_beyond_those_A": 3.34, "Voronoi_volume_A3": 15.0, "from_the_nearest_Ni_site_A": 1.09, "Bader_charge_e": 1.62}, "emptiest_Ni_site_before_it_was_emptied": {"height_A": 0.0, "neighbours_A": {"Si": [2.24, 2.24, 2.31, 2.31, 2.36, 2.36], "Ni": [2.6, 2.64, 2.64]}, "next_atom_beyond_those_A": 3.07, "Voronoi_volume_A3": 11.2}, "nearest_atom_to_that_site_now_A": 2.19, "Mg_to_that_A": 3.05, "host_atoms_well_off_their_sites": 2, "over_the_lowest_form_eV": {"r²SCAN": 1.88}}], "main_hops": [{"hop": 1, "between_forms": ["E", "C"], "atoms_that_move_A": [["Mg", 3.54], ["Si", 1.6]], "Mg_at_the_top": {"height_A": 1.1, "neighbours_A": {"Ni": [2.41, 2.55, 2.58], "Si": [2.41, 2.52, 2.61, 2.79, 3.01]}, "next_atom_beyond_those_A": 3.03, "Voronoi_volume_A3": 16.3, "Bader_charge_e": 1.61}, "top_over_its_two_ends_eV": {"r²SCAN": [0.96, 1.71]}, "top_over_the_lowest_form_eV": {"r²SCAN": 1.88}}, {"hop": 2, "between_forms": ["one that isn't listed", "one that isn't listed"], "atoms_that_move_A": [["Ni", 2.28]], "Ni_at_the_top": {"height_A": 0.8, "neighbours_A": {"Si": [2.13, 2.16, 2.17, 2.31, 2.55], "Ni": [2.45, 2.46, 2.5]}, "next_atom_beyond_those_A": 2.88, "Voronoi_volume_A3": 11.4, "Bader_charge_e": -0.79}, "top_over_the_lowest_form_eV": {"r²SCAN": 2.37}}, {"hop": 3, "between_forms": ["F", "D"], "atoms_that_move_A": [["Ni", 2.04], ["Mg", 0.83]], "Mg_at_the_top": {"height_A": 2.39, "neighbours_A": {"Ni": [2.42, 2.53, 2.65, 2.74], "Si": [2.59, 2.68, 2.91, 2.94, 3.08]}, "next_atom_beyond_those_A": 3.21, "Voronoi_volume_A3": 16.2, "Bader_charge_e": 1.59}, "top_over_its_two_ends_eV": {"r²SCAN": [0.96, 1.58]}, "top_over_the_lowest_form_eV": {"r²SCAN": 2.46}}, {"hop": 4, "between_forms": ["G", "H"], "atoms_that_move_A": [["Si", 1.97]], "Si_at_the_top": {"height_A": 0.48, "neighbours_A": {"Ni": [2.15, 2.21, 2.44], "Si": [2.34, 2.45]}, "next_atom_beyond_those_A": 2.77, "Voronoi_volume_A3": 13.6, "Bader_charge_e": 0.4}, "top_over_its_two_ends_eV": {"r²SCAN": [0.79, 0.65]}, "top_over_the_lowest_form_eV": {"r²SCAN": 2.54}}], "lowest_route_along_[100]": {"hops_in_a_repeat": 17, "repeat_A": {"[100]": 5.11, "[01-1]": 0.0}, "highest_hop": 3, "migration_barrier_eV": {"r²SCAN": 2.46, "PBEsol": 2.42, "RPBE": 2.21}}, "lowest_route_along_[01-1]": {"hops_in_a_repeat": 28, "repeat_A": {"[100]": 5.11, "[01-1]": 6.5}, "highest_hop": 4, "migration_barrier_eV": {"r²SCAN": 2.54, "PBEsol": 2.55, "RPBE": 2.35}}}], "result": {"in the perfect crystal": {"migration_barrier_eV": {"r²SCAN": 2.39, "PBEsol": 2.28, "RPBE": 2.08}}, "along [100]": {"migration_barrier_eV": {"r²SCAN": 2.46, "PBEsol": 2.42, "RPBE": 2.21}}, "along [01-1]": {"migration_barrier_eV": {"r²SCAN": 2.54, "PBEsol": 2.55, "RPBE": 2.35}}, "easiest_top_over_the_lowest_state_in_the_perfect_crystal_eV": {"r²SCAN": 1.51, "PBEsol": 1.5, "RPBE": 1.36}, "easiest_direction_less_the_perfect_crystal_eV": {"r²SCAN": 0.07, "PBEsol": 0.14, "RPBE": 0.14}, "with_the_segregation_energy_counted": {"about": "That difference plus the segregation energy is the change in the activation energy of the flux that this defect carries, while it's dilute and in equilibrium with the perfect crystal. A strongly bound one soon fills its sites, and then gains less. Another defect may carry more.", "easiest_direction_less_the_perfect_crystal_eV": {"r²SCAN": -0.88, "PBEsol": -0.78, "RPBE": -0.71}, "agreement": "The methods agree on the sign. In r²SCAN, PBEsol and RPBE that flux has a lower activation energy along the boundary. They span 0.17 eV, or 19% of the largest."}, "log10_rates": {"about": "The common logarithm of (kT/h) exp(−E/kT), per second, with that migration barrier as E. The prefactor is assumed, and entropies and correlation are left out, so it may be off by a few powers of ten. It's for a defect that is already there.", "at_100_C": {"easiest direction": {"r²SCAN": -20.3, "PBEsol": -19.8, "RPBE": -17.0, "spread": 3.3}, "perfect crystal": {"r²SCAN": -19.4, "PBEsol": -17.9, "RPBE": -15.2, "spread": 4.2}}, "at_400_C": {"easiest direction": {"r²SCAN": -5.3, "PBEsol": -5.0, "RPBE": -3.4, "spread": 1.9}, "perfect crystal": {"r²SCAN": -4.7, "PBEsol": -3.9, "RPBE": -2.4, "spread": 2.3}}}}, "structures": {"of": "Mg in place of Ni, with one Ni vacancy, at the boundary, relaxed in r²SCAN", "cell_A": [[5.111, 6.4961, 0.0], [-5.111, 6.4961, 0.0], [0.0, 0.0, 28.746]], "boundary_at_z_A": 14.37, "symbols": "Si Si Si Si Si Si Si Si Si Si Si Si Si Si Si Si Ni Ni Ni Ni Ni Ni Ni Ni Si Si Si Si Si Si Si Si Si Si Si Si Si Si Si Si Si Si Si Si Si Si Si Si Si Si Si Si Si Si Si Si Si Si Si Si Si Si Si Si Si Si Si Si Si Si Si Si Si Si Si Si Si Si Si Si Si Si Si Si Si Si Si Si Ni Ni Ni Ni Ni Ni Ni Ni Ni Ni Ni Ni Ni Ni Ni Ni Ni Ni Ni Ni Ni Ni Ni Ni Ni Ni Ni Ni Ni Ni Ni Ni Ni Ni Ni Ni Ni Ni Ni Ni Ni Ni Ni Ni Ni Ni Ni Ni Ni Ni Ni Ni Ni Ni Ni Ni Ni Ni Ni Ni Ni Ni Ni Ni Ni Ni Ni Ni Ni Ni Mg", "lowest_form_A": [[4.71, 0.76, 0.95], [0.4, 4.01, 0.95], [2.26, 5.54, 1.96], [2.85, 2.29, 1.96], [4.82, 2.29, 26.79], [0.29, 5.54, 26.79], [2.96, 0.76, 27.8], [2.15, 4.01, 27.8], [4.71, 7.26, 0.95], [0.4, 10.51, 0.95], [2.26, 12.04, 1.96], [2.85, 8.79, 1.96], [4.82, 8.79, 26.79], [0.29, 12.04, 26.79], [2.96, 7.26, 27.8], [2.15, 10.51, 27.8], [1.28, 5.98, 0.0], [3.83, 2.73, 0.0], [3.83, 5.33, 0.0], [1.28, 2.09, 0.0], [1.28, 12.48, 0.0], [3.83, 9.23, 0.0], [3.83, 11.83, 0.0], [1.28, 8.58, 0.0], [0.34, 5.59, 3.84], [4.76, 2.34, 3.84], [2.92, 3.99, 4.79], [2.19, 0.74, 4.79], [4.75, 4.05, 6.7], [0.37, 0.8, 6.7], [2.93, 5.67, 7.67], [2.2, 2.44, 7.67], [4.78, 5.73, 9.61], [0.37, 2.5, 9.58], [2.21, 4.12, 10.52], [2.89, 0.89, 10.56], [0.3, 4.19, 12.4], [4.84, 0.94, 12.42], [2.15, 5.76, 13.42], [3.08, 2.56, 13.32], [0.41, 5.76, 15.33], [4.77, 2.53, 15.32], [2.99, 0.97, 16.45], [2.25, 4.19, 16.35], [4.78, 0.89, 18.24], [0.35, 4.12, 18.23], [2.19, 2.5, 19.16], [2.93, 5.74, 19.16], [0.36, 2.44, 21.08], [4.75, 5.69, 21.07], [2.19, 0.8, 22.04], [2.92, 4.05, 22.04], [0.37, 0.74, 23.96], [4.74, 3.99, 23.96], [2.9, 2.34, 24.9], [2.21, 5.59, 24.9], [0.35, 12.09, 3.84], [4.76, 8.84, 3.84], [2.93, 10.48, 4.79], [2.19, 7.24, 4.79], [4.74, 10.55, 6.7], [0.36, 7.3, 6.7], [2.92, 12.19, 7.67], [2.2, 8.92, 7.66], [4.74, 12.23, 9.59], [0.4, 8.99, 9.57], [2.18, 10.68, 10.53], [2.88, 7.39, 10.51], [0.28, 10.66, 12.6], [4.68, 7.46, 12.3], [2.16, 11.93, 13.49], [2.9, 9.02, 13.43], [0.39, 11.93, 15.26], [4.58, 9.05, 15.42], [2.82, 7.43, 16.33], [2.27, 10.66, 16.15], [4.78, 7.39, 18.19], [0.38, 10.68, 18.22], [2.16, 9.0, 19.18], [2.89, 12.23, 19.14], [0.36, 8.92, 21.08], [4.74, 12.17, 21.08], [2.2, 7.3, 22.04], [2.92, 10.55, 22.05], [0.37, 7.24, 23.96], [4.74, 10.49, 23.96], [2.9, 8.84, 24.9], [2.21, 12.09, 24.91], [1.22, 0.96, 2.69], [3.89, 4.21, 2.69], [3.8, 0.42, 3.07], [1.32, 3.66, 3.07], [3.87, 5.94, 5.59], [1.24, 2.69, 5.59], [3.79, 2.1, 5.93], [1.32, 5.35, 5.93], [1.24, 4.38, 8.44], [3.87, 1.13, 8.47], [1.32, 0.55, 8.78], [3.81, 3.8, 8.78], [1.24, 6.06, 11.3], [3.92, 2.83, 11.24], [3.78, 5.47, 11.67], [1.33, 2.28, 11.7], [3.82, 0.54, 14.36], [1.28, 3.76, 14.38], [3.76, 4.39, 14.39], [3.9, 5.52, 17.05], [1.23, 2.28, 17.04], [1.32, 6.06, 17.45], [3.83, 2.85, 17.47], [1.24, 0.56, 19.96], [3.88, 3.8, 19.96], [1.32, 4.38, 20.31], [3.79, 1.13, 20.3], [3.87, 2.1, 22.82], [1.24, 5.35, 22.82], [3.8, 5.94, 23.16], [1.31, 2.69, 23.16], [3.87, 0.42, 25.68], [1.24, 3.66, 25.68], [1.34, 0.96, 26.06], [3.77, 4.21, 26.06], [1.22, 7.46, 2.69], [3.89, 10.71, 2.69], [3.8, 6.91, 3.07], [1.32, 10.16, 3.07], [3.87, 12.43, 5.59], [1.24, 9.18, 5.59], [3.8, 8.6, 5.93], [1.32, 11.85, 5.92], [1.24, 10.88, 8.43], [3.88, 7.62, 8.45], [1.31, 7.03, 8.78], [3.79, 10.3, 8.78], [1.24, 12.59, 11.39], [3.84, 9.34, 11.28], [3.77, 12.01, 11.7], [1.33, 8.79, 11.69], [3.85, 7.04, 14.38], [1.28, 7.67, 14.37], [3.9, 10.89, 14.36], [3.88, 11.97, 17.08], [1.22, 8.79, 17.05], [1.32, 12.59, 17.36], [3.75, 9.33, 17.5], [1.24, 7.03, 19.97], [3.86, 10.3, 19.96], [1.31, 10.88, 20.32], [3.8, 7.63, 20.28], [3.87, 8.6, 22.82], [1.24, 11.85, 22.83], [3.8, 12.44, 23.16], [1.31, 9.18, 23.16], [3.87, 6.91, 25.68], [1.24, 10.16, 25.68], [1.34, 7.46, 26.06], [3.77, 10.71, 26.06], [1.28, 1.17, 14.37]], "top_of_the_easiest_route_A": [[4.71, 0.76, 0.95], [0.4, 4.01, 0.95], [2.26, 5.54, 1.96], [2.85, 2.29, 1.96], [4.82, 2.29, 26.79], [0.29, 5.54, 26.79], [2.96, 0.76, 27.8], [2.15, 4.01, 27.8], [4.71, 7.26, 0.95], [0.4, 10.51, 0.95], [2.26, 12.04, 1.96], [2.85, 8.79, 1.96], [4.82, 8.79, 26.79], [0.29, 12.04, 26.79], [2.96, 7.26, 27.8], [2.15, 10.51, 27.8], [1.28, 5.98, 0.0], [3.83, 2.73, 0.0], [3.83, 5.33, 0.0], [1.28, 2.09, 0.0], [1.28, 12.48, 0.0], [3.83, 9.23, 0.0], [3.83, 11.83, 0.0], [1.28, 8.58, 0.0], [0.34, 5.6, 3.82], [4.76, 2.35, 3.82], [2.92, 4.01, 4.77], [2.19, 0.77, 4.77], [4.76, 4.07, 6.67], [0.35, 0.85, 6.61], [2.86, 5.68, 7.6], [2.19, 2.45, 7.62], [4.75, 5.89, 9.21], [0.38, 2.44, 9.68], [2.24, 4.01, 10.57], [2.66, 0.64, 10.54], [0.14, 4.04, 12.43], [4.72, 0.65, 12.43], [2.26, 5.67, 13.41], [3.12, 2.45, 13.39], [0.42, 5.61, 15.32], [4.74, 2.29, 15.42], [2.88, 0.82, 16.5], [2.2, 4.01, 16.38], [4.81, 0.79, 18.26], [0.4, 4.03, 18.31], [2.23, 2.45, 19.32], [2.92, 5.66, 19.2], [0.36, 2.37, 21.13], [4.77, 5.62, 21.11], [2.21, 0.77, 22.08], [2.94, 4.01, 22.1], [0.39, 0.71, 23.98], [4.76, 3.96, 23.98], [2.91, 2.34, 24.93], [2.22, 5.58, 24.93], [0.34, 12.1, 3.82], [4.76, 8.85, 3.82], [2.92, 10.5, 4.78], [2.17, 7.25, 4.77], [4.73, 10.54, 6.73], [0.32, 7.31, 6.68], [2.92, 12.16, 7.67], [2.14, 8.96, 7.65], [4.74, 12.22, 9.48], [0.34, 8.95, 9.6], [2.0, 10.55, 10.67], [2.8, 7.26, 10.44], [0.11, 10.41, 12.68], [6.46, 7.37, 13.98], [2.45, 11.79, 13.3], [3.1, 8.75, 13.44], [0.45, 11.99, 15.43], [4.92, 8.75, 15.46], [2.89, 7.32, 16.35], [2.29, 10.59, 16.43], [4.74, 7.25, 18.28], [0.37, 10.52, 18.27], [2.23, 8.91, 19.2], [2.95, 12.18, 19.23], [0.39, 8.87, 21.12], [4.77, 12.12, 21.13], [2.2, 7.26, 22.09], [2.94, 10.51, 22.08], [0.38, 7.2, 23.98], [4.75, 10.45, 23.98], [2.9, 8.83, 24.93], [2.22, 12.08, 24.93], [1.22, 0.97, 2.67], [3.89, 4.22, 2.67], [3.79, 0.42, 3.06], [1.31, 3.67, 3.06], [3.86, 5.96, 5.54], [1.23, 2.73, 5.55], [3.78, 2.13, 5.9], [1.29, 5.36, 5.9], [1.23, 4.34, 8.45], [3.86, 1.14, 8.48], [1.35, 0.59, 8.63], [3.77, 3.78, 8.69], [1.22, 5.91, 11.33], [3.86, 2.44, 11.26], [1.39, 2.22, 11.86], [3.72, 0.45, 14.46], [1.32, 3.63, 14.28], [3.83, 4.25, 14.6], [3.88, 5.38, 17.1], [1.25, 2.12, 17.32], [1.34, 5.94, 17.45], [3.81, 2.73, 17.51], [1.26, 0.48, 20.01], [3.91, 3.74, 20.02], [1.34, 4.33, 20.39], [3.83, 1.07, 20.35], [3.89, 2.06, 22.86], [1.25, 5.31, 22.87], [3.81, 5.91, 23.18], [1.32, 2.66, 23.2], [3.88, 0.41, 25.68], [1.25, 3.66, 25.68], [1.34, 0.96, 26.08], [3.78, 4.21, 26.07], [1.21, 7.46, 2.67], [3.89, 10.71, 2.67], [3.79, 6.92, 3.06], [1.31, 10.17, 3.06], [3.86, 12.43, 5.57], [1.22, 9.2, 5.56], [3.76, 8.63, 5.89], [1.32, 11.87, 5.9], [1.22, 10.87, 8.48], [3.83, 7.7, 8.35], [1.29, 7.01, 8.72], [3.77, 10.26, 8.82], [-0.69, 11.16, 10.86], [3.79, 9.14, 11.26], [3.71, 11.78, 11.41], [1.3, 8.57, 11.78], [3.98, 6.85, 14.46], [1.38, 10.03, 14.45], [1.33, 7.51, 14.46], [3.91, 10.67, 14.69], [3.95, 11.88, 17.16], [1.27, 8.65, 17.11], [1.33, 12.45, 17.52], [3.84, 9.22, 17.48], [1.26, 6.98, 20.01], [3.89, 10.23, 20.01], [1.34, 10.81, 20.34], [3.8, 7.55, 20.36], [3.88, 8.56, 22.86], [1.26, 11.82, 22.85], [3.81, 12.4, 23.19], [1.33, 9.15, 23.19], [3.88, 6.91, 25.68], [1.24, 10.15, 25.69], [1.34, 7.46, 26.08], [3.78, 10.7, 26.08], [4.92, 6.75, 11.99]]}, "notes_on_the_results": {"doubts": ["For Mg in place of Ni, with one Ni vacancy, at the boundary: in this narrow cell it can travel through its periodic image, by a closed row of displaced atoms or by leaving a part of itself behind, which is no lone defect's route. Such forms, and the hops whose proposed paths do so, were set aside. ", "For Mg in place of Ni, with one Ni vacancy, at the boundary: its route along [100] passes a form with an atom on another element's site, and such routes weren't sought systematically.", "For Mg in place of Ni, with one Ni vacancy, at the boundary: its route along [01-1] passes a form with an atom on another element's site, and such routes weren't sought systematically.", "For Mg in place of Ni, with one Ni vacancy, in the perfect crystal: its route in any direction passes a form with an atom on another element's site, and such routes weren't sought systematically."]}, "run_times": ["search for forms and paths on the learned potential PET-MAD, 2 runs (159 atoms): 3,111 to 5,322 s each on 16 vCPUs (AMD EPYC, Intel Xeon).", "r²SCAN relaxations of forms, paths and saddles in the DFT code, 24 runs (159 atoms): 19 to 179 s each on one H100.", "force constants on the learned potential PET-MAD, from which DFT's optimiser starts, 18 runs (159 atoms): 38 to 384 s each on 8 vCPUs (AMD EPYC, Intel Xeon).", "search for forms and paths on the learned potential PET-MAD, 23 runs (95 to 159 atoms): 3 to 1,722 s each on 8 vCPUs (AMD EPYC, Intel Xeon).", "r²SCAN single point, with a search for lower electronic states, in the DFT code, 12 runs (159 atoms): 43 to 56 s each on one H100.", "PBEsol stresses of the perfect crystal, for its lattice, in the DFT code (8 atoms): 54 s on 16 vCPUs (AMD EPYC).", "PBEsol single point, with a search for lower electronic states, in the DFT code, 4 runs (159 atoms): 21 to 23 s each on one H100.", "RPBE stresses of the perfect crystal, for its lattice, in the DFT code (8 atoms): 49 s on 16 vCPUs (AMD EPYC).", "RPBE single point, with a search for lower electronic states, in the DFT code, 5 runs (159 to 160 atoms): 20 to 35 s each on one H100.", "r²SCAN single point, with a search for lower electronic states, in the DFT code (160 atoms): 42 s on one H200.", "PBEsol single point, with a search for lower electronic states, in the DFT code (160 atoms): 29 s on one H200.", "r²SCAN relaxations of forms, paths and saddles in the DFT code, 24 runs (95 atoms): 155 to 1,347 s each on 8 vCPUs (AMD EPYC 9755).", "r²SCAN single point, with a search for lower electronic states, in the DFT code, 12 runs (95 to 96 atoms): 413 to 746 s each on 8 vCPUs (AMD EPYC, AMD EPYC 9755).", "PBEsol single point, with a search for lower electronic states, in the DFT code, 5 runs (95 to 96 atoms): 172 to 321 s each on 8 vCPUs (AMD EPYC, AMD EPYC 9755).", "RPBE single point, with a search for lower electronic states, in the DFT code, 5 runs (95 to 96 atoms): 156 to 367 s each on 8 vCPUs (AMD EPYC, AMD EPYC 9755)."]}